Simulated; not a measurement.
{"what": "Modifying a surface, as before an etch: added HCl, on bare Si(100), with buckled dimers (p(2×2))", "coverage": "2 HCl molecules in the cell, which is 1.7 per nm², or 1/4 for each (1×1) cell of the unreconstructed face", "series": "The coverage changes, through 1, 2, 4, 6 and 8 in the cell.", "method": "Plane-wave PAW DFT in our DFT code, with a smooth cutoff centred on 570 eV, a Γ-centred 3×3 mesh, a dipole correction, and Gaussian smearing of 0.02 eV, extrapolated to zero. Slabs and gases were relaxed in r²SCAN+rVV10. RPBE, rev-vdW-DF2 and HSE06 are single points on the r²SCAN+rVV10 structures and lattice, and of those only rev-vdW-DF2 has dispersion. The cell keeps the untreated lattice, so a modified layer can be strained. Energies have no zero-point, thermal or spin–orbit terms, and none is a barrier. Each slab's energy had a search for lower electronic states, spin-polarised ones included (a lighter one in HSE06). Each gas is the lowest of a few shapes, in each functional's own lowest spin, which needn't be the measured ground state.", "starting_surface": "H₁₆Si₅₆, over 118.2 Å². The slab was cut from the bulk crystal, with 7 atomic layers and an H-capped back. The lowest 2 layers and their H are held. The p(2×2) buckling stands in for the real face's closely related c(4×2).", "search": "Basin hopping with short anneals, on the learned potentials PET-MAD-XS and PET-MAD-S (1.6), which have no spin, tried 4,501 structures, with the added atoms on the surface, in its bonds and beneath it. The lowest structures on like materials and with other added elements were also tried here, first on a learned potential. The surface's own atoms could move, but none was added or lost. A structure didn't count if a molecule had come off (but for a hydride that hydrogen bonds hold), if two like added atoms had bonded, if one lay among the held atoms, or if it stood over 6 Å above the starting top. DFT calculated 15 of them and relaxed 5, with PET-MAD-S choosing the optimiser's steps. The lowest in this cell needn't be the real surface's form, nor one that it can reach.", "known_errors": "This kind's check against measurements passed for structures, and missed for energies and levels. In r²SCAN+rVV10, 25 bond lengths of adatoms on metals, Si and Ge were off by a mean 1.3% (0.03 Å), and the commonest site was right in all 30 layers, though for I on Ni(100) the lowest structure was a rebuilt one, and not the measured overlayer. It overbound H, O, Cl and I on metals by a mean 12% of the bond to the free atom (0.41 eV in 14 cases, against a mark of 8%), and by 28% in the four with a halogen. On those 14, rev-vdW-DF2 erred by 12% and RPBE by 5%. They take the lowest calculated coverage, which can be below the measured one. In r²SCAN+rVV10, eight changes of a work function, ionisation energy or electron affinity were off by a mean 38% (0.51 eV, against a mark of 25%), and 11 of 12 measured signs were right. The largest error was 87% (2.6 eV), for O on diamond, where the search found a rebuilt layer that the real surface needn't have. No binding energy was checked on a semiconductor. Against nine measured enthalpies of reactions among main-group gases, the bare electronic energies were off by a mean 2% (0.16 eV) in r²SCAN+rVV10, 8% in RPBE, 5% in rev-vdW-DF2 and 2% in HSE06. Against four of tungsten's fluorides, which also lack spin–orbit coupling, r²SCAN+rVV10 overbound by a mean 7% (0.9 eV). Removal energies haven't been checked against measurements, and aren't etch rates. They can jump by several eV between coverages, with how well the hole heals. Of about 1,600 whose remaining atoms another calculation also reached, a fifth were over 10% lower with the rest in its lowest known form. RPBE's removal energies can be far below the others'. In one test each on Si, TiN and HfO₂, relaxing the slabs in RPBE at its own volume raised them by 1, 5 and 19% (up to 0.65 eV), which closed under a fifth of that difference. A second search, twice as hard and from another seed, ended over 0.05 eV a cell above or below the first in 3 of 78 plain overlayers, and in 33 of 76 rebuilt layers. Those 33 differed by a median 3% of the mean reaction energy (0.04 eV), and four by over 10%. On the same structures and one k-point, VASP differed from our DFT code by a mean 0.7% in both 173 reaction energies (0.01 eV) and 100 removal energies (0.03 eV).", "lowest_structure_in_r²SCAN+rVV10": "The added atoms lie on the surface, and break none of its back bonds. Still whole: 0 of the 2 HCl.", "reaction_energies_eV (negative is downhill)": [{"reaction": "HCl(g) → HCl(surface, split or whole)", "mean_from_the_starting_surface": {"r²SCAN+rVV10": -2.96, "RPBE": -2.35, "rev-vdW-DF2": -2.69, "HSE06": -2.78}, "methods_on_its_sign": "they agree", "mean_from_1_to_2_in_the_cell": {"r²SCAN+rVV10": -2.99, "RPBE": -2.39, "rev-vdW-DF2": -2.73, "HSE06": -2.82}}], "taking_off_an_atom": {"about": "The energy to take one atom of the surface into the gas, alone or with ligands from within 5 Å. PET-MAD-S ranked up to 12 unlike atoms that have enough within that reach, mostly with only their own and the nearest others, and DFT relaxed what the easiest of those left behind. That had no further search, so each value is an upper bound on its reaction's energy in this cell. A lone atom was taken from a modified site. Bonds and moves are net changes, since a like atom can drop into the hole. Only these products were tried.", "from_this_surface": [{"leaves_as": "SiCl(g)", "its_unpaired_electrons_in_r²SCAN+rVV10": 1, "energy_eV": {"r²SCAN+rVV10": 5.94, "RPBE": 4.95, "rev-vdW-DF2": 5.48, "HSE06": 5.79}, "methods_on_the_sign": "they agree", "bonds_cut": {"Si–Si": 3, "Si–Cl": 1}, "its_ligands": "It had none of its 1 ligand, and took 1 from other atoms.", "atoms_tried": 11, "largest_move_of_the_rest_Å": 0.48}, {"leaves_as": "SiCl₂(g)", "its_unpaired_electrons_in_r²SCAN+rVV10": 0, "energy_eV": {"r²SCAN+rVV10": 5.49, "RPBE": 4.25, "rev-vdW-DF2": 4.81, "HSE06": 5.26}, "methods_on_the_sign": "they agree", "bonds_cut": {"Si–Si": 3, "Si–Cl": 1}, "its_ligands": "It had 1 of its 2 ligands, and took 1 from other atoms.", "atoms_tried": 2, "largest_move_of_the_rest_Å": 0.79}], "from_the_starting_surface": [{"leaves_as": "Si(g)", "its_unpaired_electrons_in_r²SCAN+rVV10": 2, "energy_eV": {"r²SCAN+rVV10": 6.2, "RPBE": 5.56, "rev-vdW-DF2": 5.83, "HSE06": 6.2}, "methods_on_the_sign": "they agree", "bonds_cut": {"Si–Si": 3}, "atoms_tried": 4, "largest_move_of_the_rest_Å": 0.83}]}, "the_modified_layer": {"about": "All in r²SCAN+rVV10, as means over each group. For the surface's own atoms, two numbers are the values before and after the modification. Bonds are judged by distance. A back bond joins two of the starting surface's atoms, other than H and terminal groups, and counts as broken once it's 25% longer or another atom has gone into it. ICOHP (more negative for a stronger covalent bond, and not a bond energy) and the bond order ICOBI come from our DFT code's own, still provisional projection, and compare only between bonds of the same elements. Bader's charges are left out where their basins are in doubt. Löwdin's depend on the projection, and show only trends.", "added_atoms": [{"atoms": "2 Cl, bonded to 1 Si", "height_over_those_Å": 1.95, "Bader_charge_e": -0.78, "Löwdin_charge_e": -0.23, "Cl–Si": {"length_Å": 2.074, "ICOHP_eV": -7.01, "ICOBI": 0.88}}, {"atoms": "2 H, bonded to 1 Si", "height_over_those_Å": 1.39, "Bader_charge_e": -0.66, "Löwdin_charge_e": -0.03, "H–Si": {"length_Å": 1.49, "ICOHP_eV": -6.12, "ICOBI": 0.94}}], "lowest_and_highest_added_atom_over_the_starting_top_Å": [1.12, 1.64], "mean_distance_to_the_nearest_like_added_atom_Å": {"Cl": 3.85, "H": 3.49}, "the_surface's_atoms": [{"atoms": "2 Si, bonded to 1 Cl of the added atoms", "rise_Å": 0.06, "Bader_charge_e": [-0.02, 0.67], "change_of_Löwdin_charge_e": 0.31, "back_bonds_an_atom": {"before": 3.0, "kept": 3.0}, "kept_back_bonds": {"to": "Si", "length_Å": [2.352, 2.375], "ICOHP_eV": [-5.59, -5.3], "ICOBI": [1.001, 0.877]}}, {"atoms": "2 Si, bonded to 1 H of the added atoms", "rise_Å": 0.11, "Bader_charge_e": [-0.01, 0.73], "change_of_Löwdin_charge_e": 0.11, "back_bonds_an_atom": {"before": 3.0, "kept": 3.0}, "kept_back_bonds": {"to": "Si", "length_Å": [2.352, 2.374], "ICOHP_eV": [-5.59, -5.34], "ICOBI": [1.0, 0.929]}}], "broken_back_bonds_in_the_cell": 0}, "levels_eV": {"about": "The edges are the highest filled and lowest empty levels on the mesh, from the vacuum over the top face. The whole slab's are often states of its untreated back. They are a thin slab's, which may be surface states, and aren't the bulk's ionisation energy or electron affinity.", "edges": {"r²SCAN+rVV10": {"before": {"whole_slab": [-5.34, -4.99]}, "after": {"whole_slab": [-5.5, -4.79]}}, "HSE06": {"before": {"whole_slab": [-5.5, -4.79]}, "after": {"whole_slab": [-5.7, -4.62]}}}, "rise_of_the_vacuum_level_over_the_held_atoms'_potential": {"r²SCAN+rVV10": 0.15, "RPBE": 0.19, "rev-vdW-DF2": 0.19, "HSE06": 0.19}}, "other_structures": {"others_that_r²SCAN+rVV10_relaxed_to_within_0.01_to_0.2_eV_a_cell": 2, "some_with_other_sites_or_bonds (which needn't be the next lowest)": [{"r²SCAN+rVV10_energy_above_this_one_eV_a_cell": 0.55, "added_atoms": "2 Cl bonded to 1 Si; 2 H bonded to 1 Si. Broken bonds of the surface's own: 2. New ones: 2."}]}, "structure": {"about": "Relaxed in r²SCAN+rVV10, in Cartesian Å, and without its 48 deepest atoms.", "cell": [[10.872, 0.0, 0.0], [0.0, 10.872, 0.0], [0.0, 0.0, 29.0]], "added": ["Cl 8.19 5.45 12.86", "Cl 5.44 8.14 12.86", "H 8.26 10.74 12.35", "H 10.74 8.29 12.34"], "others": ["Si 5.03 3.16 11.21", "Si 0.40 2.27 11.20", "Si 10.33 8.67 10.97", "Si 8.65 10.39 10.96", "Si 5.97 7.64 10.92", "Si 7.66 5.91 10.91", "Si 3.43 4.68 10.51", "Si 2.01 0.75 10.50", "Si 4.09 1.51 9.79", "Si 1.35 3.92 9.79", "Si 9.63 1.30 9.76", "Si 6.67 4.11 9.76", "Si 6.87 9.45 9.72", "Si 9.45 6.87 9.72", "Si 1.25 9.56 9.72", "Si 4.16 6.75 9.71", "Si 8.16 2.71 8.52", "Si 5.43 0.01 8.50", "Si 0.01 5.42 8.50", "Si 2.71 8.16 8.47", "Si 2.72 2.72 8.25", "Si 8.15 8.15 8.23", "Si 5.48 5.43 8.23", "Si 10.84 0.01 8.23"]}, "run_times": ["r²SCAN+rVV10 relaxation of the starting surface in our DFT code, with other functionals' single points (72 atoms): 426 s on 16 vCPUs (AMD EPYC).", "r²SCAN+rVV10 relaxations of a gas in our DFT code, with other functionals' single points, 4 runs (1 to 3 atoms): 291 to 470 s each on 8 vCPUs (AMD EPYC).", "relaxations with the treatment undone, on the learned potential PET-MAD-S (1.6): 24 s on 16 vCPUs (AMD EPYC 9755).", "r²SCAN+rVV10 relaxations of the surfaces that products leave behind, in our DFT code, with other functionals' single points, 3 runs (71 to 74 atoms): 1,084 to 4,119 s each on 16 vCPUs (AMD EPYC, Intel Xeon).", "HSE06 single points in our DFT code, from r²SCAN+rVV10's states, 2 runs (71 to 76 atoms): 52 to 54 s each on one H200.", "basin hopping on the learned potentials PET-MAD-XS and PET-MAD-S (1.6), 2 runs (76 atoms): 699 to 837 s each on 16 vCPUs (AMD EPYC, Intel Xeon).", "r²SCAN+rVV10 relaxations of a coverage's candidates in our DFT code, with other functionals' single points (76 atoms): 3,349 s on 16 vCPUs (Intel Xeon).", "relaxations with a learned potential, and not DFT, 2 runs (76 atoms): 1 s each on one shared H100.", "HSE06 single points in our DFT code, from r²SCAN+rVV10's states (74 atoms): 40 s on one H100."]}